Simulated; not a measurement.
{"reaction": "WHCl4 → WCl3 + HCl", "what": "Reductive elimination of H–Cl from tetrachlorohydridotungsten, in the gas", "about": "Each species is calculated as one uncharged molecule in vacuum, in its lowest form found, whatever its form in a real solid, liquid or vapour. Molecules are chosen to fill series, and some have never been made.", "series": ["Reductive elimination of H–Cl from MHCl4, in the gas", "Reductive elimination of H–X from WHX4, in the gas"], "method": {"program": "The DFT code, in Gaussian basis sets, with all electrons and scalar relativity (X2C).", "structures": "Shapes, conformers and spins were searched with the learned potential OrbMol-v2. The lowest few of each spin were then relaxed in PBE0-D3(BJ), which also gave the harmonic vibrations. That used x2c-TZVPPall on C and H, and the energies' basis on other atoms.", "energies": "Single points on those structures, each with a search for lower electronic states, in x2c-TZVPPall (quadruple zeta from K on) with added diffuse functions, and with no counterpoise correction. Open shells are unrestricted, and so is a singlet where that lowers it. Each species has the spin that is lowest in ωB97M-V, which is the main method. ωB97M(2) is a double hybrid. Its second-order term can fail badly for a partly filled d shell, above all in the first row.", "CCSD(T)": "On restricted Hartree–Fock orbitals, in x2c-TZVPPall, plus MP2's change on going to x2c-QZVPPall with added diffuse functions. Hf to Hg instead have cc-pwCVTZ-PP and cc-pwCVQZ-PP, with core potentials. The valence is correlated, with any shells just under it, and the rest is frozen. It isn't extrapolated to a complete basis.", "thermal_terms": "An ideal gas at 1 bar, of rigid rotors with PBE0-D3(BJ)'s unscaled harmonic vibrations. The entropy of modes under about 100 cm⁻¹ is damped by Grimme's formula. Only one conformer counts, so entropies and free energies of floppy molecules are rough. All the methods share these terms, and the spin–orbit shift.", "charges_and_bond_orders": "Intrinsic charges and spin populations come from the DFT code's own form of intrinsic atomic orbitals, and bond orders are Wiberg–Mayer indices in similar orbitals.", "spin_orbit_coupling": "Its shift is that of self-consistent two-component PBE0, in a triple-zeta basis with spin–orbit core potentials on heavy atoms. A light degenerate radical has its first-order lowering instead, and a free F, Cl or Br atom has its hydride's shift plus that lowering (an atom's from the DFT code's built-in PBE atom)."}, "check_against_measurements": "This reaction counts as unchecked, as the check had too few cases like it. On 16 measured enthalpies of reductive elimination (of H2, CH4, SiH4 or a halogen, mostly from groups 13 and 14), ωB97M-V is off by a mean of 11 kJ/mol (3.7%), and passes the marks that were set beforehand.", "check_of_the_search": "Of 139 random reactions that were searched again, with 2.5 times the effort and other random starts, 0 of 263 species and 2 of 32 saddles came out over 4 kJ/mol lower. The largest fall in a barrier was 41 kJ/mol (13%). The reaction enthalpies moved by a mean of 0.1 kJ/mol (0.04%). That leaves out 1 whose repeat hadn't ended.", "doubts": ["Some of these results are doubtful; see the notes after them."], "products_less_reactants": {"enthalpy_at_298_K_kJ_per_mol": {"ωB97M-V": 114.7, "PBE0-D3(BJ)": 128.7, "r²SCAN-D4": 150.5, "ωB97M(2)": 131.9, "CCSD(T)": 121.3}, "agreement": "The 5 values agree on its sign. They span 36 kJ/mol, or 31% of ωB97M-V's.", "its_parts_kJ_per_mol": {"ωB97M-V electronic energy": 117.9, "spin–orbit shift": 0.8, "PBE0-D3(BJ) zero-point energy": -7.5, "heating to 298 K": 3.6}, "PBE0-D3(BJ)_entropy_at_298_K_J_per_mol_K": 141, "ωB97M-V_Gibbs_energy_at_1_bar_kJ_per_mol": {"298 K": 73, "500 K": 44, "700 K": 16}, "D3(BJ)_dispersion's_part_of_PBE0's_value_kJ_per_mol": 11.3}, "barrier": {"path": "One step, in the reactant's spin, in which a hydrogen moves from the centre to the ligand, which leaves. No other mechanism was searched, and one may be faster. No saddle in the product's spin was searched, nor the crossing to it, so the real rate may be higher or lower by powers of ten.", "search": "It's the lowest found in 16 tries with the learned potential OrbMol-v2, refined in PBE0-D3(BJ). It was followed downhill to both sides in PBE0-D3(BJ) too.", "check_against_measurements": "This reaction counts as unchecked, as the check had too few cases like it. A check on 9 measured activation energies (of β-hydride elimination from alkyls of B, Al and Ga, and of the decay of SiH4, Si2H6 and GeH4) missed its marks, as only 5 gave a saddle in PBE0. With ωB97M-V added for such saddles, 9 of the same cases give one, and ωB97M-V is off by a mean of 10 kJ/mol (6.3%), and most on Si2H6, whose saddle lies under its products. Its changes between like molecules are 83% off, and too few are clear for a verdict.", "notes": ["The saddle is a doublet, and leads to products of that spin or to their complex. Reaching the quartet product needs a change of spin, and a saddle in that spin may lie lower."], "from_the_separate_reactants_to_the_saddle_without_tunnelling": {"enthalpy_at_298_K_kJ_per_mol": {"ωB97M-V": 161.6, "PBE0-D3(BJ)": 180.2, "r²SCAN-D4": 190.0, "ωB97M(2)": 178.4, "CCSD(T)": 180.3}, "agreement": "The 5 values agree on its sign. They span 28 kJ/mol, or 18% of ωB97M-V's.", "its_parts_kJ_per_mol": {"ωB97M-V electronic energy": 170.6, "spin–orbit shift": -4.3, "PBE0-D3(BJ) zero-point energy": -7.3, "heating to 298 K": 2.6}, "PBE0-D3(BJ)_entropy_at_298_K_J_per_mol_K": 22, "ωB97M-V_Gibbs_energy_at_1_bar_kJ_per_mol": {"298 K": 155, "500 K": 152, "700 K": 149}, "D3(BJ)_dispersion's_part_of_PBE0's_value_kJ_per_mol": 1.5}, "saddle_in_PBE0-D3(BJ)": {"imaginary_wavenumber_cm⁻¹": 465, "breaking": [{"bond": "W–H", "length_Å": 2.484, "order": 0.09}, {"bond": "W–Cl", "length_Å": 2.717, "order": 0.3}], "forming": [{"bond": "Cl–H", "length_Å": 1.306, "order": 0.84}], "moving_hydrogen's_intrinsic_charge_e": 0.24, "centre's_intrinsic_charge_e": 0.81, "atoms_Å": "W 0.000 0.000 0.000; H 1.545 1.799 -0.737; Cl 0.787 1.878 -1.799; Cl -1.841 1.282 0.182; Cl 0.416 -0.915 1.971; Cl 0.602 -1.458 -1.605"}}, "rates": {"method": "Transition-state theory for this one path, with no tunnelling or recrossing. It's capped where the step or its reverse would outrun the collisions of hard spheres 5 Å across. No saddle in the product's spin was searched, nor the crossing to it, so the real rate may be higher or lower by powers of ten. It's the forward rate alone, in the high-pressure limit, so a small molecule at a reactor's pressure can be far slower, and a surface far faster. The rates aren't checked against measurements, and an error of 10 kJ/mol changes one 8-fold at 300 °C. The methods share their entropies, whose error can be tenfold too, and isn't in the spread.", "200 °C": {"log10_of_the_rate_per_s": {"ωB97M-V": -3.8, "PBE0-D3(BJ)": -5.9, "r²SCAN-D4": -7.0, "ωB97M(2)": -5.7, "CCSD(T)": -5.9}, "spread_across_methods_in_powers_of_ten": 3.1, "in_ωB97M-V": {"set_by": "the saddle", "ΔH_kJ_per_mol": 162, "log10_of_the_prefactor_of_exp(−ΔH/RT)_per_s": 14.0}}, "300 °C": {"log10_of_the_rate_per_s": {"ωB97M-V": -0.7, "PBE0-D3(BJ)": -2.4, "r²SCAN-D4": -3.3, "ωB97M(2)": -2.2, "CCSD(T)": -2.4}, "spread_across_methods_in_powers_of_ten": 2.6, "in_ωB97M-V": {"set_by": "the saddle", "ΔH_kJ_per_mol": 161, "log10_of_the_prefactor_of_exp(−ΔH/RT)_per_s": 14.0}}, "400 °C": {"log10_of_the_rate_per_s": {"ωB97M-V": 1.5, "PBE0-D3(BJ)": 0.1, "r²SCAN-D4": -0.7, "ωB97M(2)": 0.2, "CCSD(T)": 0.1}, "spread_across_methods_in_powers_of_ten": 2.2, "in_ωB97M-V": {"set_by": "the saddle", "ΔH_kJ_per_mol": 161, "log10_of_the_prefactor_of_exp(−ΔH/RT)_per_s": 14.0}}}, "species": [{"species": "WHCl4", "name": "tetrachlorohydridotungsten", "formula": "HCl4W", "spin": "doublet", "⟨S²⟩_in_ωB97M-V": 0.755, "starts_relaxed": {"by the learned potential": 16, "by DFT, until clearly higher": 5}, "in_PBE0-D3(BJ)": {"bonds_to_the_centre": [{"ligand": "H", "count": 1, "distances_Å": {"W–H": 1.673}, "bond_order": 0.82, "relaxed_force_constant_N_per_m": 254, "ligand's_intrinsic_charge_e": -0.1}, {"ligand": "Cl", "count": 1, "distances_Å": {"W–Cl": 2.241}, "bond_order": 1.02, "relaxed_force_constant_N_per_m": 243, "ligand's_intrinsic_charge_e": -0.25}, {"ligand": "Cl", "count": 2, "distances_Å": {"W–Cl": 2.272}, "bond_order": 0.95, "relaxed_force_constant_N_per_m": 245, "ligand's_intrinsic_charge_e": -0.29}, {"ligand": "Cl", "count": 1, "distances_Å": {"W–Cl": 2.211}, "bond_order": 1.07, "relaxed_force_constant_N_per_m": 276, "ligand's_intrinsic_charge_e": -0.21}], "angles_degrees": {"Cl–W–Cl": [93, 101, 118, 151], "Cl–W–H": [76, 120, 122]}, "centre's_charge_e": {"intrinsic": 1.14, "Bader": 2.13}, "centre's_intrinsic_spin_population": 0.87, "dipole_moment_D": 0.98, "highest_filled_level_eV": -6.57, "orbital_gap_eV": 2.64, "zero_point_energy_kJ_per_mol": 34.5, "entropy_at_298_K_J_per_mol_K": 396, "strongest_harmonic_infrared_bands_[cm⁻¹,km/mol]": [[110, 10], [378, 167], [393, 76], [421, 24], [2100, 37]], "atoms_Å": "W 0.000 0.000 0.000; H 1.324 0.849 0.571; Cl -0.870 0.358 -2.035; Cl -0.911 1.898 0.855; Cl -0.956 -1.540 1.266; Cl 1.773 -1.153 -0.831"}}, {"species": "WCl3", "name": "tungsten trichloride", "formula": "Cl3W", "spin": "quartet", "⟨S²⟩_in_ωB97M-V": 3.76, "spins_tried": ["doublet", "quartet"], "electronic_energies_of_other_low_spins_over_this_one_kJ_per_mol": {"broken-symmetry doublet (a mixture of spins, with ⟨S²⟩ = 1.52 in ωB97M-V)": {"ωB97M-V": 47.3, "PBE0-D3(BJ)": 56.1, "r²SCAN-D4": 40.6, "ωB97M(2)": 50.1}}, "starts_relaxed": {"by the learned potential": 34, "by DFT, until clearly higher": 10}, "in_PBE0-D3(BJ)": {"bonds_to_the_centre": [{"ligand": "Cl", "count": 3, "distances_Å": {"W–Cl": 2.238}, "bond_order": 1.0, "relaxed_force_constant_N_per_m": 288, "ligand's_intrinsic_charge_e": -0.32}], "angles_degrees": {"Cl–W–Cl": [120]}, "centre's_charge_e": {"intrinsic": 0.95, "Bader": 1.61}, "centre's_intrinsic_spin_population": 2.9, "dipole_moment_D": 0.0, "highest_filled_level_eV": -6.62, "orbital_gap_eV": 3.74, "zero_point_energy_kJ_per_mol": 9.0, "entropy_at_298_K_J_per_mol_K": 349, "strongest_harmonic_infrared_bands_[cm⁻¹,km/mol]": [[420, 146]], "atoms_Å": "W 0.000 0.000 0.000; Cl -2.158 -0.592 0.030; Cl 1.238 -0.184 1.855; Cl 0.919 0.781 -1.885"}}, {"species": "HCl", "name": "hydrogen chloride", "formula": "HCl", "smiles": "Cl", "spin": "singlet"}], "notes_on_the_results": {"doubts": ["In ωB97M-V, the saddle is a mixture of spins (⟨S²⟩ is 1.31, against 0.75 for a pure doublet), and its energy isn't corrected for that.", "CCSD(T) is unsure for the saddle, whose T1 diagnostic is 0.041.", "The DFT code warned of the saddle in CCSD(T) (excited root, other roots), so that method's value is less sure."]}, "run_times": ["search over shapes, conformers and spins, with the learned potential OrbMol-v2, 3 runs (2 to 6 atoms): 9 to 17 s each on 4 vCPUs (AMD EPYC).", "PBE0-D3(BJ) relaxations and vibrations, in the DFT code, 3 runs (2 to 6 atoms): 4 to 2,845 s each on 4 vCPUs (AMD EPYC).", "single points in four functionals, with PBE0's charges and bond orders, in the DFT code, 5 runs (2 to 6 atoms): 8 to 333 s each on 4 vCPUs (AMD EPYC).", "PBE0 single points without and with spin–orbit coupling, in the DFT code, 4 runs (2 to 6 atoms): 3 to 194 s each on 4 vCPUs (AMD EPYC).", "CCSD(T) in a triple-zeta basis, and MP2 in a quadruple-zeta one, in the DFT code, 2 runs (6 atoms): 511 to 722 s each on 16 vCPUs (AMD EPYC).", "CCSD(T) in a triple-zeta basis, and MP2 in a quadruple-zeta one, in the DFT code (4 atoms): 207 s on 8 vCPUs (AMD EPYC).", "CCSD(T) in a triple-zeta basis, and MP2 in a quadruple-zeta one, in the DFT code (2 atoms): 3 s on 4 vCPUs (AMD EPYC).", "search for the saddle point, with the learned potential OrbMol-v2 (6 atoms): 55 s on 4 vCPUs (Intel Xeon).", "PBE0-D3(BJ) saddle search and vibrations, in the DFT code (6 atoms): 1,948 s on 4 vCPUs (AMD EPYC)."]}